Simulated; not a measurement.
{"formula": "C10H15ClCuN2O2S", "space_group": "P-1", "property": "Bader charges", "method": {"name": "r²SCAN+rVV10, with Bader's analysis of the density", "program": "our DFT code", "known_error": "In our tests on over 100 crystals, our DFT code's and VASP's mean charges of an element differed by 0.01 e in the median, and by about 0.3 e at most, in perchlorates, where our DFT code's match a calculation with all the electrons."}, "notes": ["Sites are numbered by element in the order of the structure's list, and are given only where an element's atoms differ by 0.05 e or more.", "A Bader charge is not an oxidation state: in a salt it's usually smaller, and in an alloy it also counts how the atoms share the space.", "Our own script averages the atoms' charges, and gives any maximum of the density on a bond between two like atoms of a non-metal or metalloid to those atoms.", "The remaining notes are on the crystal's structure and ground state.", "r²SCAN binds monovalent Cu in oxides too weakly against divalent Cu and the metal, by about 0.1 eV for each Cu atom in our test against measurement. So it makes Cu₂O unstable against CuO and Cu, though the real one is stable. r²SCAN binds monovalent Cu in halides too weakly against divalent Cu and the metal, by 0.3 to 0.5 eV for each Cu atom in our tests against measurement. So it makes the real CuCl, CuBr and CuI unstable, and halides with less Cu too stable.", "Without a U, the gap in r²SCAN+rVV10 of a compound with moments on an open d shell can be several times too narrow.", "r²SCAN+rVV10 can choose the wrong magnetic order, or give one to a crystal that really has none."], "caution": "The crystal's structure or ground state is in some doubt; see the notes after the results.", "values": {"mean_charges_e": {"N": -1.31, "H": 0.11, "Cu": 1.0, "C": 0.31, "O": -1.23, "S": 0.05, "Cl": -0.67}, "charges_of_unlike_sites_e": {"H1": 0.07, "H2": 0.12, "H3": 0.08, "H4": 0.08, "H5": 0.08, "H6": 0.09, "H7": 0.04, "H8": 0.1, "H9": 0.09, "H10": 0.09, "H11": 0.1, "H12": 0.04, "H13": 0.64, "H14": 0.02, "H15": 0.01, "C1": 0.51, "C2": -0.03, "C3": -0.13, "C4": -0.04, "C5": 0.52, "C6": 1.53, "C7": -0.16, "C8": -0.01, "C9": 0.37, "C10": 0.48, "O1": -1.26, "O2": -1.2}, "mean_basin_volumes_Å3": {"N": 12.7, "H": 5.9, "Cu": 11.9, "C": 9.3, "O": 15.4, "S": 20.3, "Cl": 31.5}}, "structure": {"cell": {"a": 7.223, "b": 8.128, "c": 10.692, "alpha": 78.23, "beta": 79.58, "gamma": 85.42}, "sites": [["N", "2i", 0.2064, 0.1412, 0.1301], ["N", "2i", 0.2469, 0.0053, 0.3664], ["H", "2i", 0.1157, 0.0152, 0.6606], ["H", "2i", 0.1219, 0.3548, 0.0101], ["H", "2i", 0.1596, 0.2212, 0.8175], ["H", "2i", 0.2152, 0.7779, 0.3073], ["H", "2i", 0.2303, 0.4578, 0.6156], ["H", "2i", 0.258, 0.5341, 0.4463], ["H", "2i", 0.2503, 0.5745, 0.8173], ["H", "2i", 0.2795, 0.9153, 0.8406], ["H", "2i", 0.3363, 0.7623, 0.0566], ["H", "2i", 0.3428, 0.1002, 0.6147], ["H", "2i", 0.4179, 0.3708, 0.5082], ["H", "2i", 0.4458, 0.8462, 0.2714], ["H", "2i", 0.4293, 0.757, 0.6667], ["H", "2i", 0.4304, 0.5455, 0.9144], ["H", "2i", 0.4652, 0.4599, 0.7719], ["Cu", "2i", 0.1956, 0.2375, 0.2904], ["C", "2i", 0.1708, 0.2246, 0.0145], ["C", "2i", 0.1937, 0.1483, 0.9079], ["C", "2i", 0.218, 0.0746, 0.5789], ["C", "2i", 0.256, 0.9803, 0.9215], ["C", "2i", 0.2643, 0.978, 0.1445], ["C", "2i", 0.2743, 0.9523, 0.4869], ["C", "2i", 0.274, 0.4235, 0.521], ["C", "2i", 0.2912, 0.8941, 0.0413], ["C", "2i", 0.2975, 0.8915, 0.2768], ["C", "2i", 0.4028, 0.5672, 0.8152], ["O", "2i", 0.3423, 0.8096, 0.5305], ["O", "2i", 0.4849, 0.7202, 0.7466], ["S", "2i", 0.1155, 0.2726, 0.5028], ["Cl", "2i", 0.1101, 0.5037, 0.2095]], "relaxed_in": "r²SCAN+rVV10", "starting_structure": "a measured one from the Crystallography Open Database"}, "ground_state": {"method": "r²SCAN+rVV10", "program": "our DFT code", "energy_above_hull_meV_per_atom": 196, "magnetic_order": "antiferromagnetic", "kind_of_order_is_decided_in_this_method": false}, "notes_on_the_results": {"notes": ["The remaining notes are on the crystal's structure and ground state.", "The magnetic order is undecided, since the lowest states are too close to rank with confidence.", "The gap depends on the order: in r²SCAN+rVV10 and on the same k-points, another state, with a net moment of 1.0 μB per formula unit, has a gap that is 0.07 eV narrower."]}, "run_times": {"this_property": ["Our DFT code, r²SCAN+rVV10 single point with Bader charges (64 atoms, 72 k-points, spin-polarised): 3.4 min on 16 vCPUs (AMD EPYC)."]}}